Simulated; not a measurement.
{"formula": "SnSbSe2Br", "space_group": "P2_1/m", "property": "Bader charges", "method": {"name": "r²SCAN+rVV10, with Bader's analysis of the density", "program": "our DFT code", "known_error": "In our tests on over 100 crystals, our DFT code's and VASP's mean charges of an element differed by 0.01 e in the median, and by about 0.3 e at most, in perchlorates, where our DFT code's match a calculation with all the electrons."}, "notes": ["Sites are numbered by element in the order of the structure's list, and are given only where an element's atoms differ by 0.05 e or more.", "A Bader charge is not an oxidation state: in a salt it's usually smaller, and in an alloy it also counts how the atoms share the space.", "Our own script averages the atoms' charges, and gives any maximum of the density on a bond between two like atoms of a non-metal or metalloid to those atoms.", "The values leave out spin–orbit coupling.", "The remaining notes are on the crystal's structure and ground state.", "Without spin–orbit coupling, a narrow gap in r²SCAN+rVV10 of a compound of Sb, Te, Hg or Tl can be too wide as well as too narrow."], "caution": "The crystal's structure or ground state is in some doubt; see the notes after the results.", "values": {"mean_charges_e": {"Sn": 0.96, "Sb": 1.1, "Se": -0.77, "Br": -0.53}, "charges_of_unlike_sites_e": {"Se1": -0.81, "Se2": -0.73}, "mean_basin_volumes_Å3": {"Sn": 26.4, "Sb": 22.7, "Se": 31.1, "Br": 37.3}}, "structure": {"cell": {"a": 8.462, "b": 4.105, "c": 8.693, "beta": 96.31}, "sites": [["Sn", "2e", -0.0518, 0.25, 0.2548], ["Sb", "2e", 0.6482, 0.25, 0.6364], ["Se", "2e", 0.1891, 0.25, 0.5012], ["Se", "2e", 0.8692, 0.25, 0.8665], ["Br", "2e", 0.5051, 0.25, 0.1945]], "relaxed_in": "r²SCAN+rVV10", "starting_structure": "a calculated one from the Alexandria database"}, "ground_state": {"method": "r²SCAN+rVV10", "program": "our DFT code", "energy_above_hull_meV_per_atom": 52, "magnetic_order": "none"}, "notes_on_the_results": {"notes": ["The remaining notes are on the crystal's structure and ground state.", "The crystal's relaxation moved far from the starting structure."]}, "run_times": {"this_property": ["Our DFT code, r²SCAN+rVV10 single point with Bader charges (10 atoms, 140 k-points): 9 s on 16 vCPUs (Intel Xeon)."]}}